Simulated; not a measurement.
{"material": "amorphous Si₁₈Ge₁₄Se₆₈", "family": "chalcogenide glasses", "design": {"Ge": 14, "As": 0, "Sb": 0, "Si": 18, "Ga": 0, "chalcogens": {"Se": 100}}, "nominal_atomic_percent": {"Si": 18, "Ge": 14, "Se": 68.0}, "method": "A learned potential (a NEP fitted to r²SCAN-D3) cooled 16 melts of about 400 atoms from 1400 K at 0.5 K/ps in LAMMPS. The melts were cooled under 0.1 GPa, which was then released. The densities and neighbours are the potential's, at 300 K, over the 16 that stayed amorphous. The mean coordination counts an atom's neighbours, which lie within 1.18 times the sum of the covalent radii. The neighbours are counted in the same way. The rest are means over small cells, which the potential quenched faster. r²SCAN-D3 in the DFT code relaxed the atoms without spin, in a cell whose volume the potential had set, and HSE06 was run on the result. A gap lies between a cell's highest filled and lowest empty levels at Γ. The gap without tail states leaves about four orbitals per hundred atoms out of each band. The formation energy is from the elements' crystals, with no correction. The quench is many orders of magnitude faster than any real melt's, and the glass has no hydrogen or pores, so a deposited film may be denser or lighter. This composition may crystallise or unmix when it is really melted. In tests r²SCAN-D3 lowered the potential's resting cells by 20 to 75 meV/atom, so the potential's structures are approximate.", "check_against_measurements": {"summary": "This method's density was compared with 44 bulk chalcogenide glasses. It was 5% low on average and 12% low at worst, and a change between any two was off by 4.4% (root mean square). Between like glasses of one series it did no better than keeping the volume of an atom constant. The error follows the composition, for a reason that is unchecked. Ge–As–Se glasses with at most 25% Ge and at least 60% Se were 6 to 10% too light and GeS₂ 12%, while selenides with 33 to 40% Ge were within 2%, glasses with Ga within about 3%, and tellurides 0 to 5% too light. The number density is the same quantity over the known mean mass, so it has the same errors. No deposited film was compared, and nor was any gap, formation energy or coordination number.", "properties": {"density": {"bar": "met", "least_change_taken_as_resolved": "13%"}, "number density": {"bar": "met", "least_change_taken_as_resolved": "13%"}}}, "density_g_per_cm3": {"mean": 3.388, "standard_error": 0.015}, "atoms_per_nm3": {"mean": 29.603, "standard_error": 0.127}, "mean_coordination": {"mean": 2.636, "standard_error": 0.002}, "formation_energy_ev_per_atom": {"mean": -0.293, "standard_error": 0.006}, "r2scan_gap_ev": {"mean": 1.196, "standard_error": 0.1}, "r2scan_gap_without_tail_states_ev": {"mean": 1.892, "standard_error": 0.06}, "hse06_gap_ev": {"mean": 1.673, "standard_error": 0.108}, "hse06_gap_without_tail_states_ev": {"mean": 2.499, "standard_error": 0.07}, "each_glass_density_g_per_cm3": [3.393, 3.377, 3.411, 3.367, 3.288, 3.306, 3.471, 3.322, 3.397, 3.395, 3.445, 3.34, 3.417, 3.468, 3.469, 3.342], "neighbours": {"Ge": {"Ge": {"number": 0.025, "distance_angstrom": 2.534}, "Si": {"number": 0.003, "distance_angstrom": 2.567}, "Se": {"number": 3.904, "distance_angstrom": 2.393}}, "Si": {"Ge": {"number": 0.003, "distance_angstrom": 2.567}, "Se": {"number": 3.999, "distance_angstrom": 2.293}}, "Se": {"Ge": {"number": 0.804, "distance_angstrom": 2.393}, "Si": {"number": 1.059, "distance_angstrom": 2.293}, "Se": {"number": 0.146, "distance_angstrom": 2.378}}}, "small_cells": {"asked": 6, "relaxed": 6, "with_hse06": 6, "whose_relaxation_ended_early": 0, "with_crystalline_order": 0}, "run_times": ["a learned potential's quench at 0.5 K/ps in LAMMPS, 4 melts to a run, 4 runs (400 atoms): 4,492 to 4,730 s each on 4 vCPUs (AMD EPYC, Intel Xeon).", "a learned potential's quench of 6 small cells in LAMMPS (79 atoms): 195 s on 4 vCPUs (AMD EPYC).", "r²SCAN-D3 relaxation, 6 runs (78 to 81 atoms): 136 to 505 s each on 16 vCPUs (AMD EPYC, Intel Xeon).", "r²SCAN-D3 single point, 6 runs (78 to 81 atoms): 13 to 20 s each on 16 vCPUs (Intel Xeon).", "HSE06 single point, 6 runs (78 to 81 atoms): 40 to 108 s each on 16 vCPUs (Intel Xeon)."]}